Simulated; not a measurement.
{"formula": "La2Ni4Sb3P", "space_group": "P-4m2", "property": "band gap", "method": {"name": "HSE06, without phonons or spin–orbit coupling, but for the values that name the coupling", "program": "dft", "known_error": "In our tests HSE06 closed several narrow gaps, of up to 0.3 eV, and an optical one of 0.75 eV. A zero can also be false where the real crystal has a lower symmetry."}, "structure": {"cell": {"a": 4.42, "c": 9.799}, "sites": [["La", "2g", 0, 0.5, 0.2536], ["Ni", "1a", 0, 0, 0], ["Ni", "1b", 0.5, 0.5, 0], ["Ni", "2g", 0, 0.5, 0.6072], ["Sb", "1c", 0.5, 0.5, 0.5], ["Sb", "2g", 0, 0.5, 0.8696], ["P", "1d", 0, 0, 0.5]], "relaxed_in": "r²SCAN", "starting_structure": "a calculated one from the Alexandria database"}, "values": {"band_gap_eV": 0.0, "band_gap_with_spin_orbit_eV": 0.0}, "ground_state": {"method": "r²SCAN", "program": "dft", "energy_above_hull_meV_per_atom": 73, "band_gap_eV": 0.0, "band_gap_with_spin_orbit_eV": 0.0, "magnetic_order": "none"}, "notes_on_the_results": {"notes": ["When HSE06 is made self-consistent with spin–orbit coupling, there is still no gap."]}, "run_times": {"this_property": ["HSE06 single point with band energies (10 atoms, 72 k-points, bands at 7 k-points): 38 s on 16 vCPUs (AMD EPYC).", "r²SCAN+SOC single point with band energies (10 atoms, 144 k-points, with a search for the band edges over many further k-points): 34 s on 16 vCPUs (AMD EPYC).", "HSE06+SOC single point with band energies (10 atoms, 72 k-points, bands at 1 k-point): 1.8 min on 32 vCPUs (AMD EPYC).", "Together these used 75 vCPU-minutes."]}}